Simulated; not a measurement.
{"formula": "ScCo4Ge6", "space_group": "I-42m", "property": "orbital make-up of the electronic states", "method": {"name": "r²SCAN, with Löwdin's projections of the states", "program": "our DFT code", "known_error": "In our tests on 61 crystals, our DFT code and VASP agreed within 0.05 eV on a centre and 1 point on a share nine times in ten, but another choice of orbitals often changes a share by 10 to 60% of itself, and typically moves a centre by 0.1 eV, or by 0.3 for an early metal's d and 0.7 for a metal's p."}, "notes": ["Our DFT code projects the states on free atoms' orbitals, made orthogonal by Löwdin's method, and our own script averages over energy, so counts and shares are approximate.", "A shell's centre is the mean energy of the middle 80% of its filled states, over all its element's atoms, and its marks are the means around their 10% and 90% points. Its count includes its share of the bonds, so a formally empty shell has one too.", "Energies are from the Fermi level, and states are counted down to −12 eV, or −17 for Sc 3d, Ge 4s and Ge 4p. A shell may have gaps between its marks, so its centre is a mean and needn't be a level. Weight in a distant band can pull a mark far out, and the centre too.", "Densities of states are of both spins, and are converged to about 5%, except beside narrow peaks and in dips. Those at the Fermi level are averaged over about 0.1 eV, so beside a steep edge they take in its tail.", "The rest of the states lies in shells that aren't named, such as most elements' outer s, or in no orbital, as between the atoms. Most metals' empty p shells aren't projected on, so their neighbours' counts and shares take in part of that weight.", "The d shell of Sc is wide enough to take in part of the neighbours' states, so its weight in the filled states and at the Fermi level can be too high.", "The remaining notes are on the crystal's structure and ground state.", "r²SCAN puts the magnetic metals Cr, Fe and Co too low in energy beside many of their compounds, so one that has been made can seem unstable, most of all where that element is among its competing phases."], "values": {"filled_shells": {"Sc 3d": {"electrons_per_atom": 1.8, "centre_eV": -2.91, "lower_mark_eV": -7.7, "upper_mark_eV": -0.9}, "Co 3d": {"electrons_per_atom": 8.0, "centre_eV": -2.38, "lower_mark_eV": -4.5, "upper_mark_eV": -1.2}, "Ge 4s": {"electrons_per_atom": 1.5, "centre_eV": -9.34, "lower_mark_eV": -12.0, "upper_mark_eV": -4.5}, "Ge 4p": {"electrons_per_atom": 2.8, "centre_eV": -4.25, "lower_mark_eV": -8.8, "upper_mark_eV": -1.6}}, "states_at_the_fermi_level_per_eV_per_atom": 0.46, "mean_states_per_eV_per_atom_in_ranges_from_the_fermi_level": {"−1.5 to 0 eV": 0.39, "−0.3 to 0 eV": 0.32, "0 to 0.3 eV": 0.63, "0 to 1.5 eV": 0.56}, "shares_at_the_fermi_level_percent": {"Co 3d": 58, "Ge 4p": 25, "Sc 3d": 11, "Ge 4s": 3, "the rest": 3}, "states_at_the_fermi_level_per_eV_per_atom_of_its_element": {"Sc 3d": 0.58, "Co 3d": 0.73, "Ge 4s": 0.027, "Ge 4p": 0.21}}, "structure": {"cell": {"a": 6.153, "c": 8.492}, "sites": [["Sc", "2a", 0, 0, 0], ["Co", "8i", 0.1813, 0.1813, 0.4205], ["Ge", "4c", 0, 0.5, 0], ["Ge", "8i", 0.1689, 0.1689, 0.7025]], "relaxed_in": "r²SCAN", "starting_structure": "a calculated one from the Alexandria database"}, "ground_state": {"method": "r²SCAN", "program": "our DFT code", "energy_above_hull_meV_per_atom": 14, "magnetic_order": "none"}, "notes_on_the_results": {"notes": ["Within 1.5 eV of the Fermi level the density of states, per eV and atom and averaged over about 0.1 eV, is highest (1.37) at the lower end of that range. Within 1.5 eV of the Fermi level it is lowest (0.075) at −1.00 eV."]}, "run_times": {"this_property": ["Our DFT code, r²SCAN single point with density of states (11 atoms, 8×8×8 k-mesh, 15×15×15 k-mesh for the density of states): 48 s on 16 vCPUs (AMD EPYC)."]}}